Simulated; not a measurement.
{"formula": "Na2AgNiF6", "space_group": "P2_1/c", "property": "relaxed structure and formation energy", "method": {"name": "r²SCAN+U (U = 2.4 eV on Ni)", "program": "dft", "known_error": "On oxides and halides with a U in our tests, it missed measured formation enthalpies by 0.03 eV per atom and volumes by 1% on average. Its competing phases and elements may have used any of our builds. Put on one zero, their energies agreed within 0.13 meV per atom in nine of ten, but about one magnetic run in fifty ended in another state."}, "notes": ["A learned potential took the relaxation's first steps, and DFT finished it. No distortion of lower symmetry was looked for, except any that an order of spins or orbitals brings, so the crystal may be unstable against one.", "The hull is built from a list of measured and predicted phases of these elements, in the same method. Most of those were relaxed by a learned potential and then loosely by DFT, which in a few left the potential's cell as it was.", "The energies of the metals with a U, and of O₂, F₂ and Cl₂, each have a shift that is fitted to measured formation enthalpies.", "In our tests on fluorides of Cr and Co, the method favoured the metal's higher valence by about 0.2 eV per metal atom, which bears on the energy above the hull.", "A label such as F1 counts that element's sites, in the structure's order.", "The formation energy is relative to bcc Na, fcc Ag, Ni's fitted energy and F₂'s fitted energy.", "Our list of phases has no other structure of this formula, so none was compared.", "r²SCAN+U can choose the wrong magnetic order, or give one to a crystal that really has none."], "caution": "Some of these results are doubtful; see the notes after them.", "values": {"formation_energy_eV_per_atom": -2.292, "energy_above_hull_meV_per_atom": 15, "band_gap_eV": 0.42, "gap_is_direct": false, "least_direct_gap_eV": 0.66, "density_g_per_cm3": 4.33, "volume_Å3_per_atom": 12.53, "magnetic_order": "ferrimagnetic", "kind_of_order_is_decided_in_this_method": false, "net_moment_μB_per_formula_unit": 1.0, "dimensions_of_bonding": 3, "is_polar": false, "nearest_neighbours_Å": {"Ni–F": 1.96, "Ag–F": 2.09, "Na–F": 2.23}, "neighbours": {"Na": "7 F at 2.23 to 2.89 Å [1 more F at 3.14 Å]", "Ag": "6 F (2 at 2.09, 2 at 2.16 and 2 at 2.50 Å) [AgF₆ octahedron, uneven bonds, angles 80 to 100°]", "Ni": "6 F (2 at 1.96, 2 at 1.99 and 2 at 2.02 Å) [NiF₆ octahedron]", "F1": "1 Ni at 1.99 Å, 1 Ag at 2.09 Å and 3 Na (1 at 2.32, 1 at 2.60 and 1 at 2.89 Å)", "F2": "1 Ni at 2.02 Å, 1 Ag at 2.16 Å and 2 Na at 2.30 and 2.42 Å", "F3": "1 Ni at 1.96 Å, 2 Na at 2.23 and 2.27 Å and 1 Ag at 2.50 Å"}, "shortest_distances_of_other_pairs_Å": {"Na–Ag": 3.2, "Na–Ni": 3.27, "Na–Na": 3.73, "Ag–Ni": 3.88}, "lowest_mixture_of_other_formulas": [{"formula": "NaNiF3", "space_group": "Pnma", "share_of_atoms": 0.5, "formation_energy_eV_per_atom": -2.61, "structure_is_from": "the Materials Project"}, {"formula": "Na2AgF4", "space_group": "P2_1/c", "share_of_atoms": 0.35, "formation_energy_eV_per_atom": -2.287, "structure_is_from": "the Materials Project"}, {"formula": "AgF2", "space_group": "Pbca", "share_of_atoms": 0.15, "formation_energy_eV_per_atom": -1.342, "structure_is_from": "the Materials Project"}], "energy_above_that_mixture_meV_per_atom": 15}, "structure": {"cell": {"a": 5.342, "b": 5.634, "c": 9.889, "beta": 122.68}, "sites": [["Na", "4e", 0.2222, 0.061, 0.7442], ["Ag", "2a", 0, 0, 0], ["Ni", "2d", 0.5, 0, 0.5], ["F", "4e", 0.1435, 0.1942, 0.4413], ["F", "4e", 0.2305, 0.7125, 0.4187], ["F", "4e", 0.4138, 0.0665, 0.2846]], "relaxed_in": "r²SCAN+U (U = 2.4 eV on Ni)", "before_relaxation": {"source": "a calculated one from the Alexandria database", "space_group": "P2_1/c", "cell": {"a": 5.407, "b": 5.686, "c": 10.162, "beta": 122.02}, "sites": [["Na", "4e", 0.2249, 0.0617, 0.7446], ["Ag", "2a", 0, 0, 0], ["Ni", "2d", 0.5, 0, 0.5], ["F", "4e", 0.1337, 0.1931, 0.4363], ["F", "4e", 0.2291, 0.7076, 0.4176], ["F", "4e", 0.4157, 0.0641, 0.2878]]}}, "notes_on_the_results": {"notes": ["Through its 7 F, Na shares a face with 1 Ag, edges with 3 Na, 1 Ag and 3 Ni, and corners with 4 Na, 2 Ag and 1 Ni. Through its 6 F, Ag shares faces with 2 Na, edges with 2 Na, and corners with 4 Na and 6 Ni. Through its 6 F, Ni shares edges with 6 Na, and corners with 2 Na and 6 Ag.", "The magnetic order is undecided, since the lowest states are too close to rank with confidence.", "The gap depends on the order: in r²SCAN+U and on the same k-points, another state, with opposed spins and no net moment, has a gap that is 0.22 eV wider.", "Occupations of the d shells' natural orbitals, out of 1 for each spin, with U = 2.4 eV on Ni: Ni, majority 1.00 × 3, 0.98, 0.97 and minority 1.00 × 3, 0.12, 0.10.", "The electrons with a U may settle in several states, and this is the lowest that a search found in this cell.", "The band gap is indirect, from Γ to the zone-boundary point k = (0, 0.5, 0.5). Both edges of the gap belong to the majority spin. The least direct gap within one spin lies at a point near k = (0, 0.42, 0). Here k is in the reciprocal axes of the conventional cell.", "The crystal has moments on Ag, which has no U, and in our tests on such compounds the gap in r²SCAN+U was typically a third of HSE06's."]}, "run_times": {"relaxation_and_ground_state": ["The learned potential PET-OMat, first guess at the structure, which DFT may not use (20 atoms): 11 s on 4 vCPUs (AMD EPYC).", "r²SCAN+U single point, 4 runs (20 atoms): from 21 s (24 k-points, spin-polarised, light settings) to 37 s (36 k-points, spin-polarised) on 4 vCPUs (Intel Xeon), summing to 1.7 min.", "r²SCAN+U single point, 20 runs (spin-polarised): from 11 s (20 atoms, 72 k-points, light settings) to 65 s (40 atoms, 84 k-points) on 16 vCPUs, summing to 10 min.", "r²SCAN+U relaxation, 3 runs (spin-polarised, 6 steps): from 30 s (20 atoms, 72 k-points) to 74 s (40 atoms, 40 k-points) on 16 vCPUs (Intel Xeon), summing to 2.3 min.", "r²SCAN+U search for the lowest filling of the orbitals (20 atoms, 12 k-points, spin-polarised, light settings): 28 s on 4 vCPUs (Intel Xeon).", "r²SCAN+U single point with band energies, 3 runs (20 atoms, 168 k-points, spin-polarised): from 22 s (bands at 17 k-points) to 46 s (bands at 164 k-points) on 16 vCPUs (Intel Xeon), summing to 94 s.", "Together these used 3.9 vCPU-hours."]}}